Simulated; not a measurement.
{"formula": "K3NaZr2O6", "space_group": "C2/m", "property": "spin–orbit splittings at the band edges", "method": {"name": "r²SCAN with spin–orbit coupling", "program": "dft", "known_error": "In our tests on 11 semiconductors with no atom heavier than tellurium, r²SCAN's split-off energies were typically 5% under the measured ones (in Carrier and Wei, arXiv:cond-mat/0403409), while its gaps are usually too narrow, and its spin splittings have had only one test against measurement (Sakano et al., arXiv:1205.3005)."}, "notes": ["The bands, and so the gap, were made self-consistent with spin–orbit coupling, with no atom moved.", "The crystal has an inversion, which with time reversal keeps every level twofold, so no band's spins are split.", "Coordinates of k are in the reciprocal axes of the conventional cell.", "The remaining notes are on the crystal's structure and ground state.", "The gap in r²SCAN is typically 20 to 30% too narrow, by our tests."], "values": {"r²SCAN_gap_without_the_coupling_eV": 4.81, "r²SCAN_gap_with_the_coupling_eV": 4.81, "valence_top_at": "zone-boundary point k = (0, 1, 0)", "conduction_bottom_at": "zone-boundary point k = (0.5, 0.5, −0.5)", "valence_spin_splitting_meV": 0, "valence_spin_splitting_coefficient_α_eV_Å": 0, "conduction_spin_splitting_meV": 0, "conduction_spin_splitting_coefficient_α_eV_Å": 0}, "structure": {"cell": {"a": 5.728, "b": 9.922, "c": 6.437, "beta": 107.2}, "sites": [["K", "2a", 0, 0, 0], ["K", "4g", 0, 0.3438, 0], ["Na", "2d", 0, 0.5, 0.5], ["Zr", "4h", 0, 0.1671, 0.5], ["O", "4i", 0.1884, 0, 0.6836], ["O", "8j", 0.2495, 0.1879, 0.3126]], "relaxed_in": "r²SCAN", "starting_structure": "a calculated one from the Open Quantum Materials Database"}, "ground_state": {"method": "r²SCAN", "program": "dft", "energy_above_hull_meV_per_atom": 0, "magnetic_order": "none"}, "notes_on_the_results": {"notes": ["Without the coupling, neither edge is a threefold level that lies clear of the other bands, so no split-off energy is given."]}, "run_times": {"this_property": ["r²SCAN+SOC single point with band energies (12 atoms, 4×4×4 k-mesh, with a search for the band edges over many further k-points): 22 s on 16 vCPUs (Intel Xeon)."]}}